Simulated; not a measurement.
{"formula": "(C6H8N2)(C6I2F4)", "space_group": "P-1", "property": "electric field gradients and quadrupole couplings", "method": {"name": "r²SCAN+rVV10", "program": "dft", "known_error": "In our tests on 74 crystals, 83 quadrupole couplings of various elements lay typically 10% from the measured ones, and within 25% four times in five, though small ones can be far off."}, "notes": ["The gradients are for atoms at rest. Vzz is the tensor's principal value of largest size. A coupling is the size of eQVzz/h, for the isotope's tabulated quadrupole moment Q (Stone, IAEA, INDC(NDS)-0833, 2021). A site's number counts its element's sites in the structure's order.", "Spin–orbit coupling is left out, which can move the gradients at and beside I. In our tests it moved some heavy elements' by next to nothing, and Bi's in Bi₂Se₃ by over half.", "Our tests had no ²H, and no ¹⁴N in a molecule. Where water or a CH₃, NH₃ or NH₄ group turns, a measured coupling is an average, and can be far smaller.", "The remaining notes are on the crystal's structure and ground state.", "In a crystal of molecules, the gap in r²SCAN+rVV10 was typically 35 to 45% narrower than by G₀W₀ in our tests."], "values": {"sites": {"C1": {"Vzz_1e21_V_per_m2": 3.94, "asymmetry": 0.58}, "C2": {"Vzz_1e21_V_per_m2": 2.89, "asymmetry": 0.61}, "C3": {"Vzz_1e21_V_per_m2": 2.86, "asymmetry": 0.64}, "C4": {"Vzz_1e21_V_per_m2": -1.48, "asymmetry": 0.39}, "C5": {"Vzz_1e21_V_per_m2": 0.81, "asymmetry": 0.32}, "C6": {"Vzz_1e21_V_per_m2": 4.03, "asymmetry": 0.55}, "H1": {"Vzz_1e21_V_per_m2": 2.78, "asymmetry": 0.04, "isotope": "2H", "quadrupole_coupling_size_MHz": 0.192, "highest_NQR_line_MHz": 0.146}, "H2": {"Vzz_1e21_V_per_m2": 2.77, "asymmetry": 0.08, "isotope": "2H", "quadrupole_coupling_size_MHz": 0.191, "highest_NQR_line_MHz": 0.147}, "H3": {"Vzz_1e21_V_per_m2": 2.8, "asymmetry": 0.03, "isotope": "2H", "quadrupole_coupling_size_MHz": 0.194, "highest_NQR_line_MHz": 0.147}, "H4": {"Vzz_1e21_V_per_m2": 2.77, "asymmetry": 0.03, "isotope": "2H", "quadrupole_coupling_size_MHz": 0.191, "highest_NQR_line_MHz": 0.145}, "N": {"Vzz_1e21_V_per_m2": -9.12, "asymmetry": 0.42, "isotope": "14N", "quadrupole_coupling_size_MHz": 4.51, "highest_NQR_line_MHz": 3.85}, "I": {"Vzz_1e21_V_per_m2": 130, "asymmetry": 0.05, "Vzz_axis": "towards a neighbouring C", "isotope": "127I", "quadrupole_coupling_size_MHz": 2159, "highest_NQR_line_MHz": 647}, "F1": {"Vzz_1e21_V_per_m2": 28.5, "asymmetry": 0.15}, "F2": {"Vzz_1e21_V_per_m2": 28.3, "asymmetry": 0.16}}}, "structure": {"cell": {"a": 5.631, "b": 6.224, "c": 10.227, "alpha": 85.41, "beta": 76.67, "gamma": 77.61}, "sites": [["C", "2i", 0.0625, 0.2841, 0.0427], ["C", "2i", 0.0816, 0.1625, 0.5464], ["C", "2i", 0.1297, 0.9141, 0.3843], ["C", "2i", 0.1745, 0.5971, 0.905], ["C", "2i", 0.1739, 0.3354, 0.6015], ["C", "2i", 0.2337, 0.38, 0.9497], ["H", "2i", 0.0265, 0.4322, 0.6753], ["H", "2i", 0.2352, 0.8449, 0.2891], ["H", "2i", 0.2494, 0.4449, 0.5214], ["H", "2i", 0.3249, 0.2585, 0.6513], ["N", "2i", 0.2097, 0.0739, 0.4296], ["I", "2i", 0.4308, 0.7381, 0.7596], ["F", "2i", 0.1318, 0.0748, 0.0823], ["F", "2i", 0.4602, 0.2577, 0.9039]], "relaxed_in": "r²SCAN+rVV10", "starting_structure": "a measured one from the Crystallography Open Database"}, "ground_state": {"method": "r²SCAN+rVV10", "program": "dft", "energy_above_hull_meV_per_atom": 361, "magnetic_order": "none"}, "notes_on_the_results": {"notes": ["By Löwdin's projections, I's p orbital along the axis of Vzz holds 0.99 electrons, and the two across it 1.94 each on average. These counts move charge from anions to cations, so they compare only between sites with like neighbours, and to about 0.03 electron. In our tests such counts followed large changes of a gradient, but not always those of about 10%."]}, "run_times": {"this_property": ["r²SCAN+rVV10 single point with electric field gradients (28 atoms, 140 k-points): 13 s on 16 vCPUs (AMD EPYC).", "r²SCAN+rVV10 single point (28 atoms, 140 k-points): 23 s on 16 vCPUs (AMD EPYC).", "Together these used 9.6 vCPU-minutes."]}}